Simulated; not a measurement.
{"series": "one dangling bond's passivants (at H100, a dangling bond on Ge, backed by three O) in a stack of GeO₂ on Ge(110), by the passivant", "what_changes": "the passivant", "about": "These values are gathered from the members' own records, and the series may have further members that aren't given here. A pair of members is compared in the methods that have both. The methods disagree on it if two put it in opposite orders, each by more than any stated margin, and it's otherwise too close to tell if one is within that margin. Signs are counted likewise. A percentage is null where the mean size is within the margin. Agreement between methods doesn't show that they're right.", "quantities": [{"quantity": "the binding energy against the free atoms or radicals, in eV, with the Fermi level at mid-gap in Ge", "methods_and_checks": ["Plane-wave PAW DFT, with waves that fade out about a cutoff of 510 eV and end at 561, the one k-point (¼, ¼, ¼) and 0.01 eV of Gaussian smearing. The meta-GGA r²SCAN and the screened hybrid HSE06 each relaxed all the atoms, at a fixed lattice. The learned potential PET-MAD proposed the forms. Each defect is in its lowest held charge, and a group such as OH is whole unless a note says otherwise. A layer's band edges are calculated apart, in the same functional on a k-mesh, and lined up by the potential at its inner atoms. They are the bulk material's, and lack a thin layer's confinement, though a monolayer's are those of the lone sheet. A crystal's have r²SCAN's shift from spin–orbit coupling, which nothing else has, and a glass's lie in the tails of its bands. Against 10 measured activation energies of H₂'s reaction with dangling bonds and of the H's loss, with zero-point terms, HSE06 was 0.35 eV off on average (16% of their size). That missed our marks, but beat predicting no change between like cases. The others' mean misses were: HISS 0.36 eV (17%), r²SCAN 0.39 eV (18%). At the Si and Ge of a channel, its barriers counted from H₂ in the gas were on average 0.33 eV too low (21%), and its energies to free an H atom 0.48 eV too high (18%). Some of the measured barriers count from H₂ dissolved in the oxide, which could move that first error by 0.1 eV (6%) either way. Those are all in Si, SiGe, SiC or SiO₂, and no other material's, passivant's or step's energy was checked. r²SCAN's anharmonic X–H stretches were on average 2.6% from 12 measured ones, some of them on free surfaces. That failed our check, as it did no better between like cases than predicting no change. Against 10 measured levels of dangling bonds at Si and SiC under SiO₂, HSE06 was 0.58 eV off on average (28% of the gap). That failed our check, as it did no better between like cases than predicting no change. On Si its +1/0 levels were on average 0.31 eV too low (28%), and its 0/−1 levels 0.13 eV too high (12%). On SiC those of a C adatom over a second-layer C, which may not be the measured centre, were 2.01 eV too high (62%). Against 46 measured levels of main-group defects in bulk crystals, placed in the middle of such stacks' channels, HSE06 gave a value for 43, and was 0.13 eV off on average (7% of the gap). That missed our marks, but beat predicting no change between like cases. Against 24 measured levels of transition metals placed likewise, HSE06 was 0.18 eV off on average (13% of the gap). That passed our check. Against 9 measured levels in insulators, which are less surely assigned, HSE06 gave a value for 7, and was 0.54 eV off on average (8% of the insulator's calculated gap), mostly too low. That missed our marks, but beat predicting no change between like cases. Against 36 measured valence offsets at insulators, HSE06 was 0.73 eV off on average (36% of their size), mostly too low. That missed our marks, but beat predicting no change between like cases. HSE06's isotropic hyperfine couplings were a median of 22% from 9 measured ones. That missed our marks, but beat predicting no change between like cases. For GeO₂ on Ge(110), the HSE06 barrier for holes from Ge into amorphous GeO₂, as a mean over its interfaces, is 0.70 eV (17%) under the median of 3 laboratories' measurements, which span 0.9 eV."], "members": [{"member": "F", "note": "The stack was built round an H atom at this site, so a larger passivant may have less room than one that was there as the insulator grew.", "HSE06": 5.01, "HISS": 5.22, "r²SCAN": 5.12}, {"member": "H", "HSE06": 3.43, "HISS": 3.59, "r²SCAN": 3.4}], "agreement": {"margin": 0.05, "all methods": {"on_each_member's_sign": {"agree": 2, "disagree": 0}, "on_each_pair's_order": {"agree": 1, "disagree": 0}}, "HISS against HSE06": {"on_each_member's_sign": {"agree": 2, "disagree": 0}, "on_each_pair's_order": {"agree": 1, "disagree": 0}, "mean_difference": 0.185, "mean_absolute_difference_as_percent_of_the_mean_size": 4.4, "mean_absolute_difference_in_changes_between_members_as_percent_of_their_mean_size": 3.2}, "r²SCAN against HSE06": {"on_each_member's_sign": {"agree": 2, "disagree": 0}, "on_each_pair's_order": {"agree": 1, "disagree": 0}, "mean_difference": 0.04, "mean_absolute_difference_as_percent_of_the_mean_size": 1.7, "mean_absolute_difference_in_changes_between_members_as_percent_of_their_mean_size": 8.9}}}, {"quantity": "the energy that passivation takes up, in eV, with atoms exchanged with their elements and the Fermi level at mid-gap in Ge", "methods_and_checks": ["Plane-wave PAW DFT, with waves that fade out about a cutoff of 510 eV and end at 561, the one k-point (¼, ¼, ¼) and 0.01 eV of Gaussian smearing. The meta-GGA r²SCAN and the screened hybrid HSE06 each relaxed all the atoms, at a fixed lattice. The learned potential PET-MAD proposed the forms. Each defect is in its lowest held charge, and a group such as OH is whole unless a note says otherwise. A layer's band edges are calculated apart, in the same functional on a k-mesh, and lined up by the potential at its inner atoms. They are the bulk material's, and lack a thin layer's confinement, though a monolayer's are those of the lone sheet. A crystal's have r²SCAN's shift from spin–orbit coupling, which nothing else has, and a glass's lie in the tails of its bands. Against 10 measured activation energies of H₂'s reaction with dangling bonds and of the H's loss, with zero-point terms, HSE06 was 0.35 eV off on average (16% of their size). That missed our marks, but beat predicting no change between like cases. The others' mean misses were: HISS 0.36 eV (17%), r²SCAN 0.39 eV (18%). At the Si and Ge of a channel, its barriers counted from H₂ in the gas were on average 0.33 eV too low (21%), and its energies to free an H atom 0.48 eV too high (18%). Some of the measured barriers count from H₂ dissolved in the oxide, which could move that first error by 0.1 eV (6%) either way. Those are all in Si, SiGe, SiC or SiO₂, and no other material's, passivant's or step's energy was checked. r²SCAN's anharmonic X–H stretches were on average 2.6% from 12 measured ones, some of them on free surfaces. That failed our check, as it did no better between like cases than predicting no change. Against 10 measured levels of dangling bonds at Si and SiC under SiO₂, HSE06 was 0.58 eV off on average (28% of the gap). That failed our check, as it did no better between like cases than predicting no change. On Si its +1/0 levels were on average 0.31 eV too low (28%), and its 0/−1 levels 0.13 eV too high (12%). On SiC those of a C adatom over a second-layer C, which may not be the measured centre, were 2.01 eV too high (62%). Against 46 measured levels of main-group defects in bulk crystals, placed in the middle of such stacks' channels, HSE06 gave a value for 43, and was 0.13 eV off on average (7% of the gap). That missed our marks, but beat predicting no change between like cases. Against 24 measured levels of transition metals placed likewise, HSE06 was 0.18 eV off on average (13% of the gap). That passed our check. Against 9 measured levels in insulators, which are less surely assigned, HSE06 gave a value for 7, and was 0.54 eV off on average (8% of the insulator's calculated gap), mostly too low. That missed our marks, but beat predicting no change between like cases. Against 36 measured valence offsets at insulators, HSE06 was 0.73 eV off on average (36% of their size), mostly too low. That missed our marks, but beat predicting no change between like cases. HSE06's isotropic hyperfine couplings were a median of 22% from 9 measured ones. That missed our marks, but beat predicting no change between like cases. For GeO₂ on Ge(110), the HSE06 barrier for holes from Ge into amorphous GeO₂, as a mean over its interfaces, is 0.70 eV (17%) under the median of 3 laboratories' measurements, which span 0.9 eV."], "members": [{"member": "F", "note": "The stack was built round an H atom at this site, so a larger passivant may have less room than one that was there as the insulator grew.", "HSE06": -4.23, "HISS": -4.58, "r²SCAN": -4.26}, {"member": "H", "HSE06": -1.16, "HISS": -1.33, "r²SCAN": -1.07}], "agreement": {"margin": 0.05, "all methods": {"on_each_member's_sign": {"agree": 2, "disagree": 0}, "on_each_pair's_order": {"agree": 1, "disagree": 0}}, "HISS against HSE06": {"on_each_member's_sign": {"agree": 2, "disagree": 0}, "on_each_pair's_order": {"agree": 1, "disagree": 0}, "mean_difference": -0.26, "mean_absolute_difference_as_percent_of_the_mean_size": 9.6, "mean_absolute_difference_in_changes_between_members_as_percent_of_their_mean_size": 5.9}, "r²SCAN against HSE06": {"on_each_member's_sign": {"agree": 2, "disagree": 0}, "on_each_pair's_order": {"agree": 1, "disagree": 0}, "mean_difference": 0.03, "mean_absolute_difference_as_percent_of_the_mean_size": 2.2, "mean_absolute_difference_in_changes_between_members_as_percent_of_their_mean_size": 3.9}}}]}